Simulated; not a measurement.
{"formula": "Ni3PdPt", "space_group": "C2/m", "property": "band gap", "method": {"name": "HSE06, without phonons or spin–orbit coupling", "program": "dft", "known_error": "In our tests HSE06 closed several narrow gaps, of up to 0.3 eV, and an optical one of 0.75 eV. A zero can also be false where the real crystal has a lower symmetry."}, "notes": ["The remaining notes are on the crystal's structure and ground state.", "r²SCAN can give a metal moments that are too large, or that the real one lacks, and can choose the wrong order."], "structure": {"cell": {"a": 8.458, "b": 2.654, "c": 11.407, "beta": 93.91}, "sites": [["Ni", "4i", 0.0968, 0, 0.1349], ["Ni", "4i", 0.1478, 0, 0.5438], ["Ni", "4i", 0.3676, 0, 0.0414], ["Pd", "4i", 0.4303, 0, 0.6471], ["Pt", "4i", 0.1714, 0, 0.7721]], "relaxed_in": "r²SCAN", "starting_structure": "a calculated one from the Alexandria database"}, "values": {"band_gap_eV": 0.0}, "ground_state": {"method": "r²SCAN", "program": "dft", "energy_above_hull_meV_per_atom": 89, "band_gap_eV": 0.0, "band_gap_with_spin_orbit_eV": 0.0, "magnetic_order": "ferromagnetic"}, "notes_on_the_results": {"notes": ["Neither spin has a gap at the Fermi level in HSE06."]}, "run_times": {"this_property": ["HSE06 single point with band energies (10 atoms, 120 k-points, bands at 10 k-points, spin-polarised): 93 s on 16 vCPUs (Intel Xeon).", "HSE06 single point (10 atoms, 120 k-points, spin-polarised): 75 s on 16 vCPUs (Intel Xeon).", "Together these used 45 vCPU-minutes."]}}